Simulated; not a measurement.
{"formula": "YPu3Te4", "space_group": "Cmmm", "property": "relaxed structure and formation energy", "method": {"name": "r²SCAN+rVV10", "program": "dft", "known_error": "On compounds of Pa to Cm in our tests, with or without rVV10, it missed over 50 measured formation enthalpies by 0.07 to 0.08 eV per atom and 147 volumes by 2.2% on average."}, "notes": ["A learned potential took the relaxation's first steps, and DFT finished it. No distortion of lower symmetry was looked for, except any that an order of spins or orbitals brings, so the crystal may be unstable against one.", "The values with spin–orbit coupling rest on a further run, with no atom moved and the spins started along c. All the others leave it out. With Pa to Cm we haven't tested the coupling's effect on the formation energy against measurement, and it can differ much between functionals and between programs.", "The hull is built from a list of measured and predicted phases of these elements, in the same method. Most of those were relaxed by a learned potential and then loosely by DFT, which in a few left the potential's cell as it was.", "In our tests the cohesive energies of 22 transition metals missed by 0.4 eV per atom on average, and a compound carries its elements' errors in proportion.", "In our tests the cohesive energies of Th to Cm missed by up to 1 eV per atom.", "The density takes Pu's mass number as 244.", "The states at the Fermi level are averaged over about 0.1 eV.", "A label such as Pu1 counts that element's sites, in the structure's order.", "Our list of phases has no other structure of this formula, so none was compared.", "A partly filled 5f shell has several states in r²SCAN, and a calculation can end in one that is up to 0.1 eV per atom above the lowest, with another gap and another ranking of the magnetic orders. In our tests, r²SCAN's volumes for metals with moments on plutonium ran from 6% too small to 10% too large.", "The moments on plutonium are the spins alone, without the orbital moment, which opposes the spin and is usually as large or larger. The real moments on plutonium, and their order, may be quite different, and in many such metals they vanish. With five 5f electrons plutonium's real moment is about 1 μB at most, and with six it is zero, so a larger spin here doesn't mean a larger real moment.", "Plutonium has no stable isotope, so this crystal is radioactive.", "DFT can miss strong correlation in the 5f bands of plutonium, so the real states at the Fermi level may be quite different.", "r²SCAN+rVV10 can give a metal moments that are too large, or that the real one lacks, and can choose the wrong order."], "caution": "Some of these results are doubtful; see the notes after them.", "values": {"formation_energy_eV_per_atom": -1.489, "energy_above_hull_meV_per_atom": 0, "cohesive_energy_eV_per_atom": 4.67, "band_gap_eV": 0.0, "states_at_fermi_level_per_eV_per_atom": 0.84, "unenhanced_sommerfeld_coefficient_mJ_per_K2_per_mol_of_atoms": 1.97, "density_g_per_cm3": 9.01, "volume_Å3_per_atom": 30.67, "magnetic_order": "ferrimagnetic", "kind_of_order_is_decided_in_this_method": false, "net_moment_μB_per_formula_unit": 5.83, "formation_energy_with_spin_orbit_eV_per_atom": -1.412, "band_gap_with_spin_orbit_eV": 0.0, "states_at_fermi_level_with_spin_orbit_per_eV_per_atom": 0.96, "dimensions_of_bonding": 3, "is_polar": false, "nearest_neighbours_Å": {"Y–Te": 3.09, "Pu–Te": 3.13}, "neighbours": {"Y": "6 Te (4 at 3.09 and 2 at 3.10 Å) [YTe₆ octahedron]", "Pu1": "6 Te at 3.17 Å [PuTe₆ octahedron]", "Pu2": "6 Te at 3.13 Å [PuTe₆ octahedron]", "Te1": "2 Y at 3.09 Å and 4 Pu (2 at 3.13 and 2 at 3.17 Å)", "Te2": "1 Y at 3.10 Å and 5 Pu (4 at 3.13 and 1 at 3.17 Å)"}, "lowest_mixture_of_other_formulas": [{"formula": "PuTe", "space_group": "Fm-3m", "share_of_atoms": 0.75, "formation_energy_eV_per_atom": -1.446, "structure_is_from": "the Materials Project"}, {"formula": "YTe", "space_group": "P6_3/mmc", "share_of_atoms": 0.25, "formation_energy_eV_per_atom": -1.578, "structure_is_by_analogy": true}], "energy_above_that_mixture_meV_per_atom": -10}, "structure": {"cell": {"a": 8.936, "b": 12.524, "c": 4.385}, "sites": [["Y", "2a", 0, 0, 0], ["Pu", "2b", 0.5, 0, 0], ["Pu", "4f", 0.25, 0.25, 0.5], ["Te", "4h", 0.2445, 0, 0.5], ["Te", "4i", 0, 0.2471, 0]], "relaxed_in": "r²SCAN+rVV10", "before_relaxation": {"source": "a calculated one from the Alexandria database", "space_group": "Cmmm", "cell": {"a": 8.837, "b": 12.489, "c": 4.417}, "sites": [["Y", "2a", 0, 0, 0], ["Pu", "2b", 0.5, 0, 0], ["Pu", "4f", 0.25, 0.25, 0.5], ["Te", "4h", 0.2473, 0, 0.5], ["Te", "4i", 0, 0.2487, 0]]}}, "notes_on_the_results": {"notes": ["Through its 6 Te, Y shares edges with 2 Y and 10 Pu, and corners with 6 Pu. Through its 6 Te, Pu1 shares edges with 2 Y and 10 Pu, and corners with 6 Y. Through its 6 Te, Pu2 shares edges with 4 Y and 8 Pu, and corners with 6 Pu (Pu–Te–Pu 178 to 179°).", "The formation energy is relative to hcp Y (ferromagnetic in r²SCAN+rVV10, unlike the real metal; the moments lower that metal by about 40 meV per Y atom), distorted δ-Pu (not its usual form, antiferromagnetic in r²SCAN+rVV10, unlike the real metal) and trigonal Te.", "The YTe in the mixture lies 35 meV per atom below a measured form, which is in space group Fm-3m (COD 9008769).", "The magnetic order is undecided, since the lowest states are too close to rank with confidence.", "In its magnetic order, a distortion strains the crystal by up to 1.0%, which is averaged out in the structure that is given."]}, "run_times": {"relaxation_and_ground_state": ["The learned potential PET-OMat, first guess at the structure, which DFT may not use (8 atoms): 10 s on 4 vCPUs (AMD EPYC).", "r²SCAN+rVV10 single point, 4 runs (8 atoms, spin-polarised): from 61 s (54 k-points) to 2.4 min (128 k-points, light settings) on 4 vCPUs (Intel Xeon), summing to 6.9 min.", "r²SCAN+rVV10 single point, 12 runs (spin-polarised): from 23 s (8 atoms, 120 k-points, light settings) to 7.5 min (16 atoms, 192 k-points) on 16 vCPUs, summing to 25 min.", "r²SCAN+rVV10 relaxation, 3 runs (spin-polarised): from 3.2 min (8 atoms, 150 k-points, 5 steps) to 8.2 min (16 atoms, 72 k-points, 4 steps) on 16 vCPUs (Intel Xeon), summing to 15 min.", "r²SCAN+rVV10 single point with band energies (8 atoms, 384 k-points, bands at 269 k-points, spin-polarised): 3.6 min on 16 vCPUs (Intel Xeon).", "r²SCAN+rVV10 single point with density of states (8 atoms, 80 k-points, 640-point k-mesh for the density of states, spin-polarised): 66 s on 16 vCPUs (Intel Xeon).", "r²SCAN+rVV10+SOC single point with density of states (8 atoms, 80 k-points, 640-point k-mesh for the density of states): 10 min on 16 vCPUs (Intel Xeon).", "Together these used 15 vCPU-hours."]}}